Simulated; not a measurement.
{"formula": "C12H12O4", "space_group": "P-1", "property": "electric field gradients and quadrupole couplings", "method": {"name": "r²SCAN+rVV10", "program": "dft", "known_error": "In our tests on 74 crystals, 83 quadrupole couplings of various elements lay typically 10% from the measured ones, and within 25% four times in five, though small ones can be far off."}, "notes": ["The gradients are for atoms at rest. Vzz is the tensor's principal value of largest size. A coupling is the size of eQVzz/h, for the isotope's tabulated quadrupole moment Q (Stone, IAEA, INDC(NDS)-0833, 2021). A site's number counts its element's sites in the structure's order.", "Our tests had no ²H. Where water or a CH₃, NH₃ or NH₄ group turns, a measured coupling is an average, and can be far smaller.", "The remaining notes are on the crystal's structure and ground state.", "In a crystal of molecules, the gap in r²SCAN+rVV10 was typically 35 to 45% narrower than by G₀W₀ in our tests."], "caution": "Some of these results are doubtful; see the notes after them.", "structure": {"cell": {"a": 7.153, "b": 7.231, "c": 10.404, "alpha": 77.01, "beta": 76.12, "gamma": 73.85}, "sites": [["C", "2i", 0.0372, 0.0997, 0.1149], ["C", "2i", 0.053, 0.8745, 0.3765], ["C", "2i", 0.1133, 0.4668, 0.2279], ["C", "2i", 0.1207, 0.0074, 0.6571], ["C", "2i", 0.1287, 0.8969, 0.7844], ["C", "2i", 0.2153, 0.9817, 0.1479], ["C", "2i", 0.227, 0.8706, 0.2763], ["C", "2i", 0.2352, 0.4066, 0.714], ["C", "2i", 0.2684, 0.4776, 0.1016], ["C", "2i", 0.4061, 0.2722, 0.7644], ["C", "2i", 0.4107, 0.7467, 0.3119], ["C", "2i", 0.4331, 0.8325, 0.6578], ["H", "2i", 0.0291, 0.1858, 0.016], ["H", "2i", 0.0597, 0.7855, 0.4749], ["H", "2i", 0.0891, 0.3201, 0.2643], ["H", "2i", 0.1478, 0.5156, 0.3097], ["H", "2i", 0.2207, 0.4418, 0.02], ["H", "2i", 0.2947, 0.6241, 0.0705], ["H", "2i", 0.3486, 0.975, 0.0712], ["H", "2i", 0.4083, 0.3757, 0.1173], ["H", "2i", 0.3764, 0.191, 0.8651], ["H", "2i", 0.3973, 0.6596, 0.4121], ["H", "2i", 0.4444, 0.1101, 0.3359], ["H", "2i", 0.4832, 0.6987, 0.6142], ["O", "2i", 0.0685, 0.4037, 0.807], ["O", "2i", 0.237, 0.5111, 0.604], ["O", "2i", 0.3052, 0.9781, 0.5787], ["O", "2i", 0.3171, 0.7935, 0.7906]], "relaxed_in": "r²SCAN+rVV10", "starting_structure": "a measured one from the Crystallography Open Database"}, "values": {"sites": {"C1": {"Vzz_1e21_V_per_m2": 2.08, "asymmetry": 0.39}, "C2": {"Vzz_1e21_V_per_m2": 2.18, "asymmetry": 0.25}, "C3": {"Vzz_1e21_V_per_m2": 4.92, "asymmetry": 0.1}, "C4": {"Vzz_1e21_V_per_m2": -3.44, "asymmetry": 0.53}, "C5": {"Vzz_1e21_V_per_m2": -3.55, "asymmetry": 0.39}, "C6": {"Vzz_1e21_V_per_m2": 2.29, "asymmetry": 0.16}, "C7": {"Vzz_1e21_V_per_m2": 2.04, "asymmetry": 0.26}, "C8": {"Vzz_1e21_V_per_m2": -3.44, "asymmetry": 0.84}, "C9": {"Vzz_1e21_V_per_m2": 0.74, "asymmetry": 0.11}, "C10": {"Vzz_1e21_V_per_m2": -1.59, "asymmetry": 0.89}, "C11": {"Vzz_1e21_V_per_m2": 4.22, "asymmetry": 0.29}, "C12": {"Vzz_1e21_V_per_m2": -4.97, "asymmetry": 0.97}, "H1": {"Vzz_1e21_V_per_m2": 2.81, "asymmetry": 0.08, "isotope": "2H", "quadrupole_coupling_size_MHz": 0.194, "highest_NQR_line_MHz": 0.149}, "H2": {"Vzz_1e21_V_per_m2": 2.78, "asymmetry": 0.07, "isotope": "2H", "quadrupole_coupling_size_MHz": 0.192, "highest_NQR_line_MHz": 0.148}, "H3": {"Vzz_1e21_V_per_m2": 2.7, "asymmetry": 0.09, "isotope": "2H", "quadrupole_coupling_size_MHz": 0.187, "highest_NQR_line_MHz": 0.144}, "H4": {"Vzz_1e21_V_per_m2": 2.68, "asymmetry": 0.08, "isotope": "2H", "quadrupole_coupling_size_MHz": 0.185, "highest_NQR_line_MHz": 0.143}, "H5": {"Vzz_1e21_V_per_m2": 2.79, "asymmetry": 0.02, "isotope": "2H", "quadrupole_coupling_size_MHz": 0.193, "highest_NQR_line_MHz": 0.146}, "H6": {"Vzz_1e21_V_per_m2": 2.81, "asymmetry": 0.02, "isotope": "2H", "quadrupole_coupling_size_MHz": 0.194, "highest_NQR_line_MHz": 0.147}, "H7": {"Vzz_1e21_V_per_m2": 2.94, "asymmetry": 0.08, "isotope": "2H", "quadrupole_coupling_size_MHz": 0.203, "highest_NQR_line_MHz": 0.157}, "H8": {"Vzz_1e21_V_per_m2": 2.81, "asymmetry": 0.04, "isotope": "2H", "quadrupole_coupling_size_MHz": 0.194, "highest_NQR_line_MHz": 0.148}, "H9": {"Vzz_1e21_V_per_m2": 2.93, "asymmetry": 0.09, "isotope": "2H", "quadrupole_coupling_size_MHz": 0.202, "highest_NQR_line_MHz": 0.156}, "H10": {"Vzz_1e21_V_per_m2": 2.65, "asymmetry": 0.04, "isotope": "2H", "quadrupole_coupling_size_MHz": 0.183, "highest_NQR_line_MHz": 0.139}, "H11": {"Vzz_1e21_V_per_m2": 2.63, "asymmetry": 0.05, "isotope": "2H", "quadrupole_coupling_size_MHz": 0.182, "highest_NQR_line_MHz": 0.139}, "H12": {"Vzz_1e21_V_per_m2": 2.56, "asymmetry": 0.07, "isotope": "2H", "quadrupole_coupling_size_MHz": 0.177, "highest_NQR_line_MHz": 0.136}, "O1": {"Vzz_1e21_V_per_m2": 15.0, "asymmetry": 0.4, "Vzz_axis": "at 33° to its shortest bond (to C)", "isotope": "17O", "quadrupole_coupling_size_MHz": 9.26, "highest_NQR_line_MHz": 2.7}, "O2": {"Vzz_1e21_V_per_m2": -14.0, "asymmetry": 0.18, "Vzz_axis": "at 90° to its shortest bond (to C)", "isotope": "17O", "quadrupole_coupling_size_MHz": 8.67, "highest_NQR_line_MHz": 2.59}, "O3": {"Vzz_1e21_V_per_m2": 17.2, "asymmetry": 0.93, "Vzz_axis": "at 38° to its shortest bond (to C)", "isotope": "17O", "quadrupole_coupling_size_MHz": 10.6, "highest_NQR_line_MHz": 2.84}, "O4": {"Vzz_1e21_V_per_m2": 16.7, "asymmetry": 0.86, "Vzz_axis": "at 38° to its shortest bond (to C)", "isotope": "17O", "quadrupole_coupling_size_MHz": 10.3, "highest_NQR_line_MHz": 2.79}}}, "ground_state": {"method": "r²SCAN+rVV10", "program": "dft", "energy_above_hull_meV_per_atom": 235, "magnetic_order": "none"}, "notes_on_the_results": {"notes": ["By Löwdin's projections, O1's p orbital along the axis of Vzz holds 1.28 electrons, and the two across it 1.71 each on average; O3's p orbital along the axis of Vzz holds 1.25 electrons, and the two across it 1.72 each on average; O4's p orbital along the axis of Vzz holds 1.26 electrons, and the two across it 1.72 each on average. These counts move charge from anions to cations, so they compare only between sites with like neighbours, and to about 0.03 electron. In our tests such counts followed large changes of a gradient, but not always those of about 10%.", "Where the asymmetry is near 1, Vzz's sign and axis say little.", "The remaining notes are on the crystal's structure and ground state.", "Its volume ends 8% smaller than in the measured structure from which it began. The calculation leaves out thermal and zero-point expansion."]}, "run_times": {"this_property": ["r²SCAN+rVV10 single point with electric field gradients (56 atoms, 90 k-points): 11 s on 16 vCPUs (AMD EPYC).", "r²SCAN+rVV10 single point (56 atoms, 90 k-points): 54 s on 16 vCPUs (Intel Xeon).", "Together these used 17 vCPU-minutes."]}}